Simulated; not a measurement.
{"formula": "FeSn", "space_group": "C2/m", "property": "orbital make-up of the electronic states", "method": {"name": "r²SCAN, with Löwdin's projections of the states", "program": "our DFT code", "known_error": "In our tests on 61 crystals, our DFT code and VASP agreed within 0.05 eV on a centre and 1 point on a share nine times in ten, but another choice of orbitals often changes a share by 10 to 60% of itself, and typically moves a centre by 0.1 eV, or by 0.3 for an early metal's d and 0.7 for a metal's p."}, "notes": ["Our DFT code projects the states on free atoms' orbitals, made orthogonal by Löwdin's method, and our own script averages over energy, so counts and shares are approximate.", "A shell's centre is the mean energy of the middle 80% of its filled states, over all its element's atoms, and its marks are the means around their 10% and 90% points. Its count includes its share of the bonds, so a formally empty shell has one too.", "Energies are from the Fermi level, and states are counted down to −12 eV, or −17 for Sn 5s and Sn 5p. A shell may have gaps between its marks, so its centre is a mean and needn't be a level. Weight in a distant band can pull a mark far out, and the centre too.", "Densities of states are of both spins, and are converged to about 5%, except beside narrow peaks and in dips. Those at the Fermi level are averaged over about 0.1 eV, so beside a steep edge they take in its tail.", "The rest of the states lies in shells that aren't named, such as most elements' outer s, or in no orbital, as between the atoms. Most metals' empty p shells aren't projected on, so their neighbours' counts and shares take in part of that weight.", "These states are calculated without spin–orbit coupling, which would split Sn 5p.", "The remaining notes are on the crystal's structure and ground state.", "r²SCAN puts the magnetic metals Cr, Fe and Co too low in energy beside many of their compounds, so one that has been made can seem unstable, most of all where that element is among its competing phases. r²SCAN puts grey tin, the reference for Sn, about 0.1 eV per atom too far below white tin, the metal (against the real difference in Mehl et al., arXiv:2010.07168). So a metal's formation energy can be about 0.1 eV too high for each Sn atom, as our fit to measured intermetallics also finds, with a wide scatter. That changes its energy above the hull only where elemental Sn is a competing phase.", "r²SCAN can give a metal moments that are too large, or that the real one lacks, and can choose the wrong order."], "caution": "The crystal's structure or ground state is in some doubt; see the notes after the results.", "values": {"filled_shells": {"Fe 3d": {"electrons_per_atom": 6.8, "centre_eV": -2.82, "lower_mark_eV": -4.5, "upper_mark_eV": -0.9}, "Sn 5s": {"electrons_per_atom": 1.5, "centre_eV": -7.97, "lower_mark_eV": -10.5, "upper_mark_eV": -3.2}, "Sn 5p": {"electrons_per_atom": 2.9, "centre_eV": -3.75, "lower_mark_eV": -7.8, "upper_mark_eV": -1.1}}, "states_at_the_fermi_level_per_eV_per_atom": 0.48, "mean_states_per_eV_per_atom_in_ranges_from_the_fermi_level": {"−1.5 to 0 eV": 0.65, "−0.3 to 0 eV": 0.5, "0 to 0.3 eV": 0.52, "0 to 1.5 eV": 0.86}, "shares_at_the_fermi_level_percent": {"Fe 3d": 64, "Sn 5p": 23, "Sn 5s": 6, "the rest": 6}, "states_at_the_fermi_level_per_eV_per_atom_of_its_element": {"Fe 3d": 0.62, "Sn 5s": 0.059, "Sn 5p": 0.23}}, "structure": {"cell": {"a": 12.689, "b": 4.39, "c": 5.307, "beta": 104.91}, "sites": [["Fe", "2a", 0, 0, 0], ["Fe", "2c", 0, 0, 0.5], ["Fe", "4i", 0.2024, 0, 0.3752], ["Sn", "4i", 0.186, 0, 0.8535], ["Sn", "4i", 0.4294, 0, 0.7029]], "relaxed_in": "r²SCAN", "starting_structure": "a guess, made by putting other elements into another crystal's structure, and relaxing or resizing it with learned potentials"}, "ground_state": {"method": "r²SCAN", "program": "our DFT code", "energy_above_hull_meV_per_atom": 139, "magnetic_order": "ferromagnetic"}, "notes_on_the_results": {"notes": ["Within 1.5 eV of the Fermi level the density of states, per eV and atom and averaged over about 0.1 eV, is highest (1.33) at +1.25 eV. Within 1.5 eV of the Fermi level it is lowest (0.48) at the Fermi level.", "The remaining notes are on the crystal's structure and ground state.", "Another structure of this formula, a measured one (COD 1523159) in space group P6/mmm, lies 71 meV per atom below the crystal."]}, "run_times": {"this_property": ["Our DFT code, r²SCAN single point with density of states (8 atoms, 567 k-points, 3,328-point k-mesh for the density of states, spin-polarised): 2.1 min on 16 vCPUs (AMD EPYC)."]}}